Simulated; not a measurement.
{"formula": "LiGdCr2O8", "space_group": "I-4m2", "property": "phonon spectrum", "method": {"name": "harmonic phonons by finite displacements in r²SCAN", "program": "Our DFT code for the forces and phonopy 4.13 for the dynamical matrices, with our own scripts for the force constants, their interpolation and the sums", "known_error": "In our tests of r²SCAN, 11 of 136 crystals with a measured structure had an imaginary mode, and in 7 crystals whose lowest mode was at 20i to 73i cm⁻¹, VASP's lay within 9 cm⁻¹ of it. Those tests had phonopy's usual interpolation, and not this one, which hasn't been tested against measurement. It's least sure for the softest sound waves, which it can make too stiff or too soft, above all in layers, chains or molecules."}, "notes": ["The force constants are from frozen waves at 4 distinct wavevectors, on a superlattice that is at least 11 Å across.", "The LO–TO splitting is from Born charges and ε∞ found by perturbation theory in our DFT code with PBEsol+U, on the crystal as relaxed in PBEsol+U, with a U of 2.8 eV on Cr, so the longitudinal modes and the highest frequency are less sure than the rest.", "The optical frequencies at Γ are without the shift of the longitudinal modes.", "The zone's boundary is listed only where a wave doubles the cell.", "A negative frequency is an imaginary one.", "Wavevectors q are in the reciprocal axes of the conventional cell.", "The remaining notes are on the crystal's structure and ground state.", "The gap in r²SCAN is typically 20 to 30% too narrow, by our tests.", "r²SCAN can choose the wrong magnetic order, or give one to a crystal that really has none."], "caution": "Some of these results are doubtful; see the notes after them.", "values": {"has_imaginary_modes": true, "most_imaginary_frequency_cm-1": -91, "most_imaginary_at": "q = (1/2, 1/2, 0)", "highest_frequency_cm-1": 1023, "optical_frequencies_at_gamma_cm-1": [-84, -84, 46, 46, 112, 112, 115, 115, 144, 163, 210, 210, 218, 231, 231, 315, 352, 352, 361, 367, 399, 399, 436, 443, 476, 892, 892, 902, 904, 927, 936, 936, 968], "highest_longitudinal_frequency_at_gamma_cm-1": 1013, "frequencies_at_zone_boundary_cm-1": {"q = (1/2, 1/2, 0)": [-91, 35, 65, 74, 78, 103, 103, 115, 136, 138, 143, 157, 171, 185, 214, 218, 223, 231, 332, 339, 357, 362, 364, 371, 401, 444, 449, 467, 896, 901, 920, 923, 929, 937, 963, 1019], "q = (0, 0, 1)": [-90, -90, 51, 51, 59, 86, 103, 103, 134, 134, 155, 155, 157, 214, 214, 215, 225, 225, 326, 334, 350, 350, 373, 386, 386, 431, 470, 472, 887, 887, 900, 946, 946, 947, 963, 992], "q = (1/2, 0, 1/2)": [-71, -37, 33, 64, 86, 98, 101, 108, 118, 134, 160, 166, 184, 204, 223, 225, 231, 241, 324, 343, 362, 365, 376, 382, 387, 431, 442, 486, 895, 896, 903, 905, 928, 934, 963, 1023]}, "dispersion_cm-1": {"(ζ, 0, 0)": {"ζ = 0": [-84, -22, 0, 0, 0, 46, 46, 112, 114, 115, 144, 148, 163, 210, 218, 229, 231, 251, 315, 352, 352, 361, 367, 399, 400, 436, 443, 476, 892, 902, 904, 926, 927, 936, 968, 1006], "ζ = 1/2*": [-84, -22, 40, 45, 61, 94, 100, 110, 115, 138, 140, 157, 178, 197, 211, 225, 227, 227, 322, 345, 354, 358, 363, 390, 393, 440, 450, 475, 893, 900, 908, 921, 940, 942, 964, 1006], "ζ = 1": [-90, -90, 51, 51, 59, 86, 103, 103, 134, 134, 155, 155, 157, 214, 214, 215, 225, 225, 326, 334, 350, 350, 373, 386, 386, 431, 470, 472, 887, 887, 900, 946, 946, 947, 963, 992]}, "(ζ, ζ, 0)": {"ζ = 0": [-84, -22, 0, 0, 0, 46, 46, 112, 114, 115, 144, 148, 163, 210, 218, 229, 231, 251, 315, 352, 352, 361, 367, 399, 400, 436, 443, 476, 892, 902, 904, 926, 927, 936, 968, 1006], "ζ = 1/4*": [-89, 40, 41, 50, 61, 74, 80, 107, 125, 129, 140, 158, 160, 201, 218, 225, 233, 236, 321, 348, 354, 354, 372, 387, 398, 442, 444, 473, 894, 901, 911, 925, 932, 934, 965, 1013], "ζ = 1/2": [-91, 35, 65, 74, 78, 103, 103, 115, 136, 138, 143, 157, 171, 185, 214, 218, 223, 231, 332, 339, 357, 362, 364, 371, 401, 444, 449, 467, 896, 901, 920, 923, 929, 937, 963, 1019]}, "(0, 0, ζ)": {"ζ = 0": [-84, -84, 0, 0, 0, 46, 112, 112, 115, 115, 121, 163, 167, 210, 210, 231, 231, 300, 315, 352, 352, 361, 367, 399, 399, 436, 443, 486, 892, 892, 902, 906, 936, 936, 968, 1013], "ζ = 1/2*": [-71, -71, 35, 35, 82, 98, 98, 114, 117, 117, 128, 171, 182, 223, 223, 239, 243, 243, 320, 347, 360, 360, 376, 378, 378, 428, 442, 492, 899, 902, 902, 902, 928, 928, 964, 1017], "ζ = 1": [-90, -90, 51, 51, 59, 86, 103, 103, 134, 134, 155, 155, 157, 214, 214, 215, 225, 225, 326, 334, 350, 350, 373, 386, 386, 431, 470, 472, 887, 887, 900, 946, 946, 947, 963, 992]}}, "density_of_states": {"bin_width_cm-1": 100, "percent_of_modes": [13, 19, 13, 19, 8, 0, 0, 0, 5, 15, 3], "percent_imaginary": 4.7}, "mean_frequency_cm-1": null, "zero_point_energy_meV_per_atom": null, "vibrational_entropy_J_per_K_mol_atoms": null, "isochoric_heat_capacity_J_per_K_mol_atoms": null}, "structure": {"cell": {"a": 7.102, "c": 6.196}, "sites": [["Li", "2a", 0, 0, 0], ["Gd", "2c", 0, 0.5, 0.25], ["Cr", "2b", 0, 0, 0.5], ["Cr", "2d", 0, 0.5, 0.75], ["O", "8i", 0.1844, 0, 0.6577], ["O", "8i", 0.3182, 0, 0.0859]], "relaxed_in": "r²SCAN", "starting_structure": "a calculated one, made by putting other elements into a structure from the Materials Project or the Crystallography Open Database and relaxing it with the learned potential PET-OMat"}, "ground_state": {"method": "r²SCAN", "program": "our DFT code", "energy_above_hull_meV_per_atom": 3, "magnetic_order": "ferromagnetic", "kind_of_order_is_decided_in_this_method": false}, "notes_on_the_results": {"notes": ["For the interpolation, each force constant, apart from the dipoles' part, which is summed by Ewald's method, is shared among its pair's periodic images, with weights that fall as the seventh power of their distance, and the shares are then adjusted to meet Born and Huang's conditions of rotational invariance and zero stress. That leaves the modes at the superlattice's own wavevectors as they were calculated.", "There are imaginary modes at 4 of the 4 wavevectors that were calculated. The lowest calculated mode is 91i cm⁻¹ at q = (1/2, 1/2, 0). It has 80% of its kinetic energy on Li and 19% on O, and moves the atoms mostly perpendicular to c. Li moves furthest. So the crystal would distort at 0 K, unless zero-point motion prevents it. Heat can make such a structure stable, which harmonic phonons can't show.", "The sums over the modes don't count as values, since they need every mode to be real. With every imaginary mode, which is 4.7% of all, taken as a real one of the same size, the sums over the zone give a mean frequency of 384 cm⁻¹, a zero-point energy of 71.4 meV per atom, and at 298 K an entropy of 23.6 and a heat capacity of 18.4 J/(K·mol of atoms). The lowest gap in the spectrum runs from 300 to 315 cm⁻¹.", "The forces are those of its calculated ferromagnetic order at 0 K.", "The dispersion's lines are in the reciprocal axes of the conventional cell, and run from Γ up to the wave that doubles the primitive cell. A point with * is interpolated, which is least sure for the lowest branches, and can make a real mode imaginary, or an imaginary one real. At ζ = 0 the longitudinal modes have their shift for that direction.", "The remaining notes are on the crystal's structure and ground state.", "The magnetic order is undecided, since the lowest states are too close to rank with confidence."]}, "run_times": {"this_property": ["Our DFT code, r²SCAN single point (12 atoms, 6×6×6 k-mesh, spin-polarised): 61 s on 4 vCPUs (Intel Xeon).", "Our DFT code, r²SCAN single point, 54 runs (spin-polarised): from 19 s (12 atoms, 6×6×6 k-mesh) to 1.9 min (24 atoms, 108 k-points) on 16 vCPUs (Intel Xeon), summing to 54 min.", "Our DFT code, PBEsol+U single point, 2 runs (12 atoms, spin-polarised): 12 s (4×4×4 k-mesh) and 42 s (256 k-points) on 4 vCPUs (Intel Xeon).", "Our DFT code, PBEsol+U relaxation (12 atoms, 4×4×4 k-mesh, spin-polarised, 6 steps): 36 s on 4 vCPUs (Intel Xeon).", "Our DFT code, PBEsol+U single point with band energies, 2 runs (12 atoms, 256 k-points, spin-polarised): 44 s (bands at 3 k-points) and 72 s (bands at 60 k-points) on 4 vCPUs (Intel Xeon).", "Our DFT code, PBEsol+U DFPT permittivity and Born charges with their ground state (12 atoms, 5×5×5 k-mesh, further k-points of its own for the field's response, spin-polarised): 21 s on 16 vCPUs (Intel Xeon).", "phonopy, phonon spectrum and thermal properties from given force constants (12 atoms): 10 s on 4 vCPUs (Intel Xeon).", "phonopy, phonon spectrum and thermal properties from given force constants (12 atoms): 31 s on 1 vCPU (Intel Xeon).", "phonopy, phonon density of states from given force constants (12 atoms): 12 s on 1 vCPU (Intel Xeon).", "phonopy, phonon dispersion from given force constants (12 atoms): 1 s on 1 vCPU (Intel Xeon).", "Together these used 15 vCPU-hours."]}}